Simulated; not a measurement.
{"formula": "K2AuAsS4", "space_group": "P2_1/m", "property": "band gap under pressure", "method": {"name": "r²SCAN+rVV10, from cells of slightly less and more volume with the shape and atoms relaxed, at 0 K", "program": "dft", "known_error": "In our tests of r²SCAN on nine mostly stiff crystals without moments, the gap's dE/d ln V was on average 1.0 eV from the measured one and its dE/dP 7 meV per GPa, though a soft crystal's error per GPa can be many times that."}, "notes": ["The slopes leave out spin–orbit coupling, which can change them."], "caution": "The crystal's structure or ground state is in some doubt; see the notes after the results.", "values": {"gap_slope_with_pressure_meV_per_GPa": -116, "gap_slope_with_log_volume_eV": 2.37, "least_direct_gap_slope_with_log_volume_eV": 2.37, "hydrostatic_bulk_modulus_GPa": 20.4}, "structure": {"cell": {"a": 6.48, "b": 6.84, "c": 9.457, "beta": 91.64}, "sites": [["K", "2e", 0.1971, 0.25, 0.5352], ["K", "2e", 0.5486, 0.25, 0.1622], ["Au", "2a", 0, 0, 0], ["As", "2e", 0.7183, 0.25, 0.7195], ["S", "2e", 0.4368, 0.25, 0.8319], ["S", "2e", 0.6894, 0.25, 0.4935], ["S", "4f", 0.0985, 0.0159, 0.2349]], "relaxed_in": "r²SCAN+rVV10", "starting_structure": "a calculated one from the Materials Project"}, "ground_state": {"method": "r²SCAN+rVV10", "program": "dft", "energy_above_hull_meV_per_atom": 0, "band_gap_eV": 1.05, "band_gap_with_spin_orbit_eV": 1.0, "magnetic_order": "none"}, "notes_on_the_results": {"notes": ["With 2% less and more volume (steps of 0.02 in ln V), and the shape and atoms relaxed, the pressure changes by +0.44 and −0.38 GPa, which is a bulk modulus of 20.4 GPa. Each 1% of volume changes a by 0.41%, b by 0.30% and c by 0.31%, and the angles too.", "The r²SCAN+rVV10 gap changes by −47 meV when squeezed and by +47 meV when stretched, so dE/d ln V is 2.37 eV and dE/dP is −116.3 meV per GPa.", "The gap stays direct, so the least direct gap has nearly the same slope.", "The remaining notes are on the crystal's structure and ground state.", "At its size, the gap in r²SCAN+rVV10 is typically 20 to 40% too narrow, by our tests, and can be under half the real one."]}, "run_times": {"this_property": ["r²SCAN+rVV10 relaxation in a fixed cell, 7 runs (16 atoms, 96 k-points): from 19 s (3 steps) to 34 s (5 steps) on 16 vCPUs (AMD EPYC), summing to 3.0 min.", "r²SCAN+rVV10 single point with band energies, 3 runs (16 atoms, 24 k-points): from 9 s (bands at 57 k-points) to 13 s (bands at 37 k-points) on 16 vCPUs (AMD EPYC), summing to 33 s.", "Together these used 58 vCPU-minutes."]}}